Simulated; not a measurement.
{"title": "Ti dissolved in hexagonal VN", "series": ["Guests in hexagonal VN, between the sites", "Guests in hexagonal VN, on the V site", "Ti in conducting nitrides, between the sites", "Ti in conducting nitrides, on a metal's site"], "method": "Plane-wave PAW DFT in our DFT code, in a neutral periodic cell of the ideal crystal, of fixed size, at 0 K, with no zero-point energy or spin–orbit coupling. The learned potential PET-OMat-S 1.0 proposed starting structures, and gives none of the values. r²SCAN relaxed them with quicker settings: a 2×2×2 k-mesh, a smearing of 0.2 eV, coarser grids, larger cores for a host's late metals, and plane waves that fade out around 390 eV. r²SCAN's energies are single points at those structures, on a 6×6×6 mesh (interpolated from a coarser one) with that cutoff at 510 eV and a search for lower electronic and magnetic states, and are extrapolated from a smearing of 0.1 eV to none. PBEsol, RPBE and optB86b-vdW gave single points on the coarse mesh, with spin only where r²SCAN has moments and with those structures stretched to each one's own lattice, and take r²SCAN's correction for the mesh.", "definitions": "A solution energy is that of putting one guest atom in the crystal, and is positive where that costs energy. The guest comes from hexagonal close-packed Ti. A removed host atom goes to a reservoir at either of two limits. Each is where the host meets that pure element (body-centred cubic V; N₂ gas) or, if that comes first, where the other element's vacancies cost nothing. Each method has its own limits, which are named as in r²SCAN. These are outer bounds, which ignore antisites, the host's other compounds and any that the guest would form. A relaxation volume is by how much the defect would swell the crystal at a fixed shape (which the bulk modulus also assumes), from the cell's pressure. The strain energy is roughly what that swelling would take off the solution energy, and hasn't been taken off. A route's highest saddle includes the making of any vacancy, and so is its activation energy in equilibrium, along its easiest direction. Routes and sites that aren't listed aren't compared, and may be lower.", "known_errors": "These solution energies haven't been checked against measurements. Interstitials' barriers in compounds haven't been checked against measurements. In compounds, activation energies were on average 51% off the measured ones, and 9 of 10 were too high. That misses our mark for the values. In tests, a final mesh 1.6 times as dense moved 9 solution energies by 0.03 eV on average (0.9% of their size, and 0.06 eV at most). Cells of twice the size moved 15 solution energies by 0.05 eV on average (1.4% of their size, and 0.19 eV at most). VASP in our DFT code's place moved 9 solution energies by 0.01 eV on average (0.3% of their size, and 0.03 eV at most).", "doubts": ["Some of these results are doubtful; see the notes after them."], "host": {"name": "hexagonal VN", "structure": "WC type", "space_group": "P-6m2 (187)", "r²SCAN lattice constants, Å": [2.728, 2.728, 2.633], "r²SCAN bulk modulus, GPa": 359, "supercell": "128 sites, at least 10.53 Å from their images", "formation energy, eV per atom": {"r²SCAN": -1.35, "PBEsol": -1.38, "RPBE": -0.97, "optB86b-vdW": -1.37}, "r²SCAN mean Bader charges, e": {"V": 1.49, "N": -1.49}, "r²SCAN chemical potentials, in eV from the pure elements'": {"V-rich": {"V": 0.0, "N": -2.71}, "N-rich": {"V": -2.71, "N": 0.0}}}, "sites": {"on the V site": {"solution energy, eV": {"against pure V": {"r²SCAN": -0.25, "PBEsol": -0.21, "RPBE": -0.24, "optB86b-vdW": -0.27}, "V-rich": {"r²SCAN": -0.25, "PBEsol": -0.21, "RPBE": -0.24, "optB86b-vdW": -0.27}, "N-rich": {"r²SCAN": -2.96, "PBEsol": -2.97, "RPBE": -2.19, "optB86b-vdW": -3.01}}, "agreement": "r²SCAN, PBEsol, RPBE and optB86b-vdW put its value against pure V from -0.27 to -0.21 eV, a spread of 24% of r²SCAN's value.", "in r²SCAN": {"guest's nearest atoms' distances, Å": {"N": [2.08, 2.08, 2.08, 2.08, 2.08, 2.08], "V": [2.64, 2.64]}, "guest's Bader charge, e": 1.7, "guest's Bader volume, Å³": 7.5, "guest's moment, μB": 0.0, "relaxation volume, Å³": 2.3, "those distances in the perfect crystal, Å": {"N": [2.05, 2.05, 2.05, 2.05, 2.05, 2.05], "V": [2.63, 2.63]}, "guest's distance from the site, Å": 0.0, "largest move of a host atom, Å": 0.03, "strain energy of the fixed cell, eV": 0.01, "atoms around the guest (x y z from it, Å)": "N -1.38 -0.80 -1.34; N -1.38 -0.80 1.34; N 1.38 -0.80 -1.34; N 1.38 -0.80 1.34; N 0.00 1.59 -1.34; N 0.00 1.59 1.34; V 0.00 0.00 -2.64; V 0.00 0.00 2.64; V -1.37 -2.38 0.00; V 1.37 -2.38 0.00; V -2.74 0.00 0.00; V 2.74 0.00 0.00; V 1.37 2.37 0.00; V -1.37 2.37 0.00; N 0.00 -3.15 -1.32; N 0.00 -3.15 1.32; N 2.73 1.58 -1.32; N -2.73 1.58 -1.32; N -2.73 1.58 1.32; N 2.73 1.58 1.32"}}, "added, as an interstitial": {"solution energy, eV": {"r²SCAN": 8.9, "PBEsol": 9.0, "RPBE": 8.41, "optB86b-vdW": 8.66}, "agreement": "r²SCAN, PBEsol, RPBE and optB86b-vdW put it from 8.41 to 9.00 eV, a spread of 7% of r²SCAN's value.", "in r²SCAN": {"form": "The guest is on a site of V, 0.02 Å from its centre. An atom of V (2.6 Å from the guest) lies off the sites, 1.67 Å from an atom of N.", "guest's nearest atoms' distances, Å": {"N": [2.05, 2.09, 2.1, 2.1, 2.14, 2.14], "V": [2.63, 2.63]}, "guest's Bader charge, e": 1.66, "guest's Bader volume, Å³": 7.6, "guest's moment, μB": 0.0, "relaxation volume, Å³": 21.4, "atoms around the guest (x y z from it, Å)": "N 0.00 1.56 1.33; N 0.00 1.58 -1.36; N 1.39 -0.83 1.33; N -1.39 -0.83 1.33; N 1.45 -0.77 -1.37; N -1.45 -0.77 -1.37; V 0.00 -0.03 2.63; V 0.00 -2.06 -1.63; V 0.00 0.08 -2.71; V 1.37 2.34 -0.01; V -1.37 2.34 -0.01; V 2.75 -0.02 -0.01; V -2.76 -0.02 -0.01; V 1.47 -2.42 0.06; V -1.47 -2.42 0.06; N 2.73 1.54 1.31; N -2.73 1.54 1.31; N 2.73 1.56 -1.32; N -2.73 1.56 -1.32; N 0.00 -3.20 1.40", "strain energy of the fixed cell, eV": 0.47}}}, "compared": {"V-rich": {"lowest of these sites": {"r²SCAN": "V site", "PBEsol": "V site", "RPBE": "V site", "optB86b-vdW": "V site"}, "each route's highest saddle over the guest on its lowest site, eV": {"as an interstitial": {"r²SCAN": 10.19, "PBEsol": 10.35, "RPBE": 9.84, "optB86b-vdW": 10.02}, "by V vacancies": {"r²SCAN": 6.77, "PBEsol": 7.16, "RPBE": 6.15, "optB86b-vdW": 6.96}}, "lowest of these routes": {"r²SCAN": "by V vacancies", "PBEsol": "by V vacancies", "RPBE": "by V vacancies", "optB86b-vdW": "by V vacancies"}}, "N-rich": {"lowest of these sites": {"r²SCAN": "V site", "PBEsol": "V site", "RPBE": "V site", "optB86b-vdW": "V site"}, "each route's highest saddle over the guest on its lowest site, eV": {"as an interstitial": {"r²SCAN": 12.9, "PBEsol": 13.11, "RPBE": 11.78, "optB86b-vdW": 12.76}, "by V vacancies": {"r²SCAN": 4.06, "PBEsol": 4.4, "RPBE": 4.2, "optB86b-vdW": 4.23}}, "lowest of these routes": {"r²SCAN": "by V vacancies", "PBEsol": "by V vacancies", "RPBE": "by V vacancies", "optB86b-vdW": "by V vacancies"}}}, "notes_on_the_results": {"doubts": ["The route as an interstitial has doubts, which its own record lists."]}, "run_times": ["r²SCAN relaxation of the perfect supercell, in our DFT code (128 atoms): 50 s on 16 vCPUs (AMD EPYC).", "r²SCAN single points at the full cutoff, on the fine mesh with a search for lower electronic states, and on the coarse mesh, in our DFT code (128 atoms): 379 s on 32 vCPUs (AMD EPYC).", "single points in PBEsol, RPBE, optB86b-vdW, in our DFT code (128 atoms): 97 s on 8 vCPUs (AMD EPYC).", "relaxations of a reference crystal or molecule in each functional, in our DFT code, 8 runs (1 to 2 atoms): 7 to 26 s each on 8 vCPUs (AMD EPYC).", "a search for single sites' forms with the learned potential PET-OMat-S 1.0, which only proposes structures (128 atoms): 55 s on 4 vCPUs (Intel Xeon).", "r²SCAN relaxations of one site, in our DFT code (128 atoms): 162 s on 8 vCPUs (AMD EPYC).", "r²SCAN single points at the full cutoff, on the fine mesh with a search for lower electronic states, and on the coarse mesh, in our DFT code, 7 runs (128 to 129 atoms): 30 to 87 s each on one H100.", "single points in PBEsol, RPBE, optB86b-vdW, in our DFT code, 2 runs (128 to 129 atoms): 14 to 147 s each on one H100.", "a search for forms and paths with the learned potential PET-OMat-S 1.0, which only proposes structures (129 atoms): 3,849 s on 8 vCPUs (AMD EPYC).", "a stretch of the search for the lowest path, which is many r²SCAN relaxations and elastic bands, in our DFT code (129 atoms): 1,594 s on one H100.", "single points in HSE06, in our DFT code (129 atoms): 127 s on one H100."]}